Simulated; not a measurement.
{"formula": "Y2TiMnSi2", "space_group": "P-4m2", "property": "magnetic ground state among collinear orders", "method": {"name": "r²SCAN", "program": "dft", "known_error": "On metals of V to Ni other than oxides and halides in our tests, it told rightly whether a magnet has a net moment or is an antiferromagnet in 82 of 96, made strong magnets' net moments 14% too large on average, and gave moments to 13 of 22 that have no magnetic order. Its competing phases and elements may have used any of our builds. Put on one zero, their energies agreed within 0.13 meV per atom in nine of ten, but about one magnetic run in fifty ended in another state."}, "notes": ["The moments are spins alone, and a site's is that within a sphere whose radius is about 0.4 of its atom's shortest bond.", "Moments that are too large can reverse the polarisation's sign, as they do in iron.", "In our tests r²SCAN made most magnetic metals' net moments too large, a few by over half. A weak moment can be several times too large, and even a large one may not be real."], "caution": "Some of these results are doubtful; see the notes after them.", "structure": {"cell": {"a": 4.023, "c": 7.402}, "sites": [["Y", "2g", 0, 0.5, 0.344], ["Ti", "1a", 0, 0, 0], ["Mn", "1b", 0.5, 0.5, 0], ["Si", "2g", 0, 0.5, 0.7709]], "relaxed_in": "r²SCAN", "starting_structure": "a calculated one from the Open Quantum Materials Database"}, "values": {"magnetic_order": "ferrimagnetic", "kind_of_order_is_decided_in_this_method": true, "net_moment_μB_per_formula_unit": 0.9, "magnetisation_T": 0.088, "site_moments_μB": {"Y": -0.23, "Ti": -0.97, "Mn": 3.43}, "spin_polarisation_at_fermi_level_percent": -69, "list_of_orders": [{"order": "parallel spins on Mn with Ti opposed", "energy_meV_per_magnetic_atom": 0}, {"order": "parallel spins on Mn with Ti opposed and another filling of the orbitals", "energy_meV_per_magnetic_atom": 31}, {"order": "spins opposed in none of the Mn–Mn pairs at 4.02 Å and half at 7.40 Å", "energy_meV_per_magnetic_atom": 39}, {"order": "spins opposed in none of the Mn–Mn pairs at 4.02 Å and all at 7.40 Å", "energy_meV_per_magnetic_atom": 102}, {"order": "spins opposed in all of the Mn–Mn pairs at 4.02 Å and none at 7.40 Å", "energy_meV_per_magnetic_atom": 360}]}, "ground_state": {"method": "r²SCAN", "program": "dft", "energy_above_hull_meV_per_atom": 0}, "notes_on_the_results": {"notes": ["By their coarse meshes of k-points, the list's energies can be several meV off.", "The polarisation is averaged over about 0.1 eV, and is negative since it favours the minority spin.", "This is the lowest state found from eight collinear starts. The list's distances and energies, per Mn, are from rougher runs with fewer k-points, on the structure relaxed from parallel spins. With the two compared states relaxed and with the full k-points, the best other state whose large spins aren't parallel lies 30 meV per Mn higher. The best other state turns over less often than the simplest orders do, as with two layers up and two down, or unevenly, as with one spin in four. Against parallel spins, the lowest of the simplest lies at +114 meV per Mn with the full k-points. The list leaves out further states, from +237 up."]}}